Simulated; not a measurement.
{"material": "amorphous Ge₀.₅Ta₀.₅O₁.₉₃N₀.₂₁ on GaN", "family": "amorphous insulators on GaN and silicon carbide", "design": {"channel": "GaN", "host": "Ta", "guest": "Ge", "share": 0.5, "nitrogen": 0.1}, "what": "one cell of amorphous Ge₀.₅Ta₀.₅O₁.₉₃N₀.₂₁", "formula": "Ta17Ge17N7O66", "method": "Quenched from the melt with the learned potential PET-MAD, which also gave the vibrations, and relaxed with its cell in r²SCAN (our DFT code). The gap with vibrations is from one snapshot, so its difference from the gap at rest is noisy. A gap is at Γ. It passes over one filled level for every 20 anions, and up to as many empty ones that are spread over fewer than ten atoms. The optical permittivity is from r²SCAN in VASP.", "check_against_measurements": {"summary": "Barriers for holes were compared with 18 photoemission values from three groups, mostly of simple oxides on GaN. A change of insulator within one group's values was 0.63 eV off, against 1.03 eV for predicting no change, but among the metal oxides alone it was hardly better than predicting no change. Barriers for electrons failed the same check (1.6 eV off, no better than no change), and oxynitrides, the interface's own dipole and the other properties are unchecked.", "properties": {"barrier for holes": {"bar": "missed, with an error in a change of 0.63 eV, where 0.5 was allowed and predicting no change gives 1.03", "least_change_taken_as_resolved": "0.65 eV"}}, "failed": {"barrier for electrons": "an error in a change of 1.63 eV, against a bar of 0.50 and 1.60 for predicting no change"}}, "known_limit": "Against 12 measured cases on GaN and SiC, ten of this method's conduction edges were within about 0.8 eV, as often high as low. MgO's was about 3 eV too low, and that of an oxide of Al and Ti 1.5 eV too high. So a change in the barrier for electrons between insulators was no better than predicting none.", "caveats": ["By our own rule, a cell is partly crystallised if its cations' strongest Bragg peak is over half a perfect crystal's. Glassy ones have 0.15 to 0.4 of it, and some lie between.", "The hybrid's gaps of these glasses can miss those of real films by about 2 eV either way. Silica's is 9.9 eV against a measured 8.9 (Afanas'ev and Stesmans, 2000), and MgO's barriers on GaN are 2.3 eV for holes and 0.1 for electrons, against a measured 1.2 and 2.8 (Supardan and colleagues, 2019)."], "quench_ps": 14.1, "partly_crystallised": false, "density_g_cm3": 5.398, "optical_permittivity_zz": 3.356, "gap_ev": {"r2scan": 3.785, "hse06": 4.799, "dielectric_dependent_pbe0": 5.995, "dielectric_dependent_pbe0_with_vibrations": 5.305}, "cations": {"Ge": {"anions_around": 4.235, "median_bond_angstrom": 1.763}, "Ta": {"anions_around": 5.294, "median_bond_angstrom": 1.948}}, "largest_force_left_ev_angstrom": 0.367, "structure_from_learned_potential": {"lattice_angstrom": [[12.0, 0.0, 0.0], [0.0, 12.0, 0.0], [0.0, 0.0, 12.0]], "sites_fractional": [["O", 0.2956, 0.0136, 0.0917], ["O", 0.8011, 0.5596, 0.5884], ["O", 0.2148, 0.0012, 0.2918], ["O", 0.1055, 0.3614, 0.5746], ["N", 0.7263, 0.29, 0.8954], ["O", 0.3721, 0.7768, 0.5264], ["Ge", 0.0065, 0.3809, 0.9006], ["Ge", 0.9965, 0.3142, 0.1508], ["Ta", 0.7352, 0.9331, 0.436], ["Ge", 0.2367, 0.7226, 0.5188], ["Ge", 0.8639, 0.8127, 0.2833], ["Ge", 0.0975, 0.5059, 0.5622], ["Ta", 0.2516, 0.1183, 0.7845], ["N", 0.7177, 0.1021, 0.4332], ["O", 0.1544, 0.7795, 0.623], ["O", 0.9606, 0.9563, 0.7327], ["Ge", 0.2963, 0.4757, 0.4249], ["O", 0.755, 0.1699, 0.6685], ["O", 0.723, 0.9122, 0.8111], ["Ta", 0.739, 0.4599, 0.8757], ["O", 0.5494, 0.2065, 0.0587], ["O", 0.7742, 0.9278, 0.2737], ["O", 0.4841, 0.8262, 0.8389], ["Ge", 0.4363, 0.2979, 0.0657], ["O", 0.7189, 0.3941, 0.7081], ["O", 0.3286, 0.2073, 0.6796], ["O", 0.3971, 0.8694, 0.3275], ["O", 0.821, 0.6961, 0.203], ["N", 0.2287, 0.1851, 0.9239], ["O", 0.3542, 0.3666, 0.4935], ["Ta", 0.2137, 0.1477, 0.0735], ["Ge", 0.833, 0.8919, 0.7142], ["O", 0.2124, 0.7849, 0.1736], ["Ta", 0.4273, 0.327, 0.6344], ["O", 0.3066, 0.9929, 0.5099], ["N", 0.6937, 0.8003, 0.0284], ["O", 0.1992, 0.9668, 0.7842], ["O", 0.5515, 0.3172, 0.3017], ["Ge", 0.1085, 0.7427, 0.2673], ["O", 0.8423, 0.8058, 0.4273], ["O", 0.887, 0.7541, 0.7144], ["N", 0.2318, 0.5708, 0.5252], ["O", 0.7503, 0.0836, 0.0172], ["Ta", 0.5414, 0.4737, 0.2916], ["O", 0.5302, 0.291, 0.7501], ["O", 0.7394, 0.5996, 0.7982], ["O", 0.0627, 0.6097, 0.2331], ["O", 0.428, 0.8439, 0.101], ["Ge", 0.6524, 0.1785, 0.9614], ["O", 0.3894, 0.346, 0.9365], ["O", 0.5353, 0.4629, 0.6027], ["Ge", 0.7431, 0.9335, 0.9633], ["O", 0.4059, 0.5302, 0.3401], ["O", 0.0312, 0.5699, 0.6719], ["Ta", 0.8805, 0.5963, 0.7187], ["N", 0.5269, 0.2314, 0.5374], ["O", 0.1161, 0.1616, 0.7023], ["O", 0.0072, 0.5317, 0.4479], ["O", 0.7728, 0.9325, 0.5904], ["O", 0.3368, 0.2337, 0.1427], ["O", 0.3352, 0.43, 0.7285], ["Ge", 0.2892, 0.4317, 0.8635], ["O", 0.4798, 0.4359, 0.1144], ["O", 0.9943, 0.4117, 0.0433], ["O", 0.1705, 0.7679, 0.3956], ["O", 0.6141, 0.5871, 0.2067], ["O", 0.0666, 0.0676, 0.0501], ["Ta", 0.31, 0.9016, 0.2038], ["Ta", 0.092, 0.8608, 0.7443], ["Ta", 0.5694, 0.1822, 0.4048], ["Ta", 0.4412, 0.9153, 0.4804], ["O", 0.9307, 0.2123, 0.5194], ["O", 0.5971, 0.8694, 0.4403], ["Ge", 0.0589, 0.4914, 0.3189], ["Ta", 0.9307, 0.113, 0.9998], ["O", 0.001, 0.8372, 0.2442], ["Ge", 0.7879, 0.1949, 0.5289], ["O", 0.5115, 0.9547, 0.6328], ["Ge", 0.4745, 0.5203, 0.984], ["O", 0.9665, 0.3905, 0.2704], ["O", 0.9736, 0.2298, 0.902], ["O", 0.898, 0.2076, 0.1233], ["Ge", 0.1997, 0.0494, 0.4278], ["O", 0.6164, 0.1148, 0.8277], ["O", 0.124, 0.2495, 0.1612], ["Ta", 0.7105, 0.6544, 0.1025], ["O", 0.3994, 0.0446, 0.8176], ["N", 0.9042, 0.4682, 0.8334], ["O", 0.1456, 0.4114, 0.8643], ["O", 0.8898, 0.9572, 0.963], ["O", 0.5841, 0.9629, 0.9609], ["O", 0.6352, 0.5083, 0.4081], ["O", 0.5392, 0.6509, 0.0201], ["Ta", 0.0823, 0.2025, 0.5566], ["O", 0.4823, 0.0558, 0.3895], ["O", 0.5794, 0.4729, 0.9004], ["O", 0.0772, 0.0403, 0.5059], ["Ta", 0.6805, 0.4567, 0.5579], ["Ta", 0.5293, 0.9765, 0.7866], ["Ge", 0.6705, 0.254, 0.7536], ["O", 0.7638, 0.5355, 0.0215], ["O", 0.197, 0.197, 0.4435], ["O", 0.7355, 0.3274, 0.4875], ["O", 0.1946, 0.4377, 0.3264], ["O", 0.0815, 0.7704, 0.8563], ["O", 0.34, 0.553, 0.937], ["Ta", 0.5271, 0.8121, 0.9895]]}, "structure_after_r2scan": {"lattice_angstrom": [[12.182, -0.366, -0.105], [-0.366, 11.583, -0.193], [-0.105, -0.193, 11.929]], "sites_fractional": [["O", 0.285, 0.0217, 0.0905], ["O", 0.786, 0.5706, 0.5981], ["O", 0.2025, 0.9865, 0.2963], ["O", 0.083, 0.356, 0.567], ["N", 0.7178, 0.3059, 0.9036], ["O", 0.3753, 0.7701, 0.521], ["Ge", 0.9872, 0.3788, 0.8815], ["Ge", 0.0053, 0.299, 0.1257], ["Ta", 0.7338, 0.9419, 0.4413], ["Ge", 0.2372, 0.7186, 0.5207], ["Ge", 0.8624, 0.8143, 0.2957], ["Ge", 0.0841, 0.5053, 0.5586], ["Ta", 0.2671, 0.1283, 0.7648], ["N", 0.7081, 0.1164, 0.4322], ["O", 0.1567, 0.7811, 0.6211], ["O", 0.9586, 0.9908, 0.7752], ["Ge", 0.2873, 0.4668, 0.4307], ["O", 0.7394, 0.1762, 0.6747], ["O", 0.7254, 0.9031, 0.8106], ["Ta", 0.7325, 0.479, 0.88], ["O", 0.6003, 0.1856, 0.1033], ["O", 0.7879, 0.9401, 0.2856], ["O", 0.4662, 0.8153, 0.8385], ["Ge", 0.4971, 0.2879, 0.1193], ["O", 0.6999, 0.405, 0.7157], ["O", 0.3438, 0.1822, 0.6457], ["O", 0.3956, 0.8873, 0.3218], ["O", 0.8103, 0.7001, 0.2054], ["N", 0.266, 0.2345, 0.9034], ["O", 0.3481, 0.3532, 0.4894], ["Ta", 0.2381, 0.1699, 0.0516], ["Ge", 0.8384, 0.9133, 0.7211], ["O", 0.2012, 0.7798, 0.1687], ["Ta", 0.4299, 0.3447, 0.6325], ["O", 0.2993, 0.9791, 0.5103], ["N", 0.6789, 0.7995, 0.0368], ["O", 0.1937, 0.9805, 0.7609], ["O", 0.5392, 0.3154, 0.2781], ["Ge", 0.1039, 0.7339, 0.2668], ["O", 0.8244, 0.8027, 0.4356], ["O", 0.9127, 0.7843, 0.6984], ["N", 0.2255, 0.5621, 0.5335], ["O", 0.7682, 0.08, 0.9856], ["Ta", 0.5299, 0.4964, 0.2967], ["O", 0.5177, 0.2778, 0.7415], ["O", 0.7629, 0.6348, 0.8199], ["O", 0.0574, 0.5944, 0.224], ["O", 0.4145, 0.8439, 0.0941], ["Ge", 0.6658, 0.1796, 0.9731], ["O", 0.4901, 0.3208, 0.9738], ["O", 0.5221, 0.4842, 0.6133], ["Ge", 0.7419, 0.9239, 0.9637], ["O", 0.3978, 0.536, 0.3554], ["O", 0.0229, 0.5802, 0.664], ["Ta", 0.8797, 0.6113, 0.7184], ["N", 0.5658, 0.2919, 0.5268], ["O", 0.1292, 0.1831, 0.7072], ["O", 0.0026, 0.5261, 0.4374], ["O", 0.7826, 0.9543, 0.595], ["O", 0.3622, 0.2344, 0.1401], ["O", 0.3239, 0.4022, 0.7335], ["Ge", 0.2614, 0.3886, 0.8647], ["O", 0.5066, 0.4496, 0.1344], ["O", 0.9807, 0.4031, 0.0291], ["O", 0.1754, 0.7544, 0.3935], ["O", 0.5901, 0.6347, 0.2388], ["O", 0.1027, 0.0768, 0.9822], ["Ta", 0.3017, 0.9058, 0.1985], ["Ta", 0.0804, 0.8639, 0.7328], ["Ta", 0.5727, 0.1995, 0.4004], ["Ta", 0.4378, 0.9195, 0.4818], ["O", 0.9215, 0.1687, 0.537], ["O", 0.5919, 0.8813, 0.4392], ["Ge", 0.0556, 0.476, 0.3119], ["Ta", 0.9549, 0.0838, 0.9539], ["O", 0.0013, 0.8321, 0.2675], ["Ge", 0.785, 0.2052, 0.5394], ["O", 0.5039, 0.9586, 0.6386], ["Ge", 0.4821, 0.4765, 0.976], ["O", 0.9733, 0.3593, 0.2557], ["O", 0.9567, 0.2246, 0.8707], ["O", 0.9372, 0.166, 0.0944], ["Ge", 0.1881, 0.0294, 0.4364], ["O", 0.6083, 0.1172, 0.8388], ["O", 0.1453, 0.2673, 0.1261], ["Ta", 0.6872, 0.6587, 0.1147], ["O", 0.3916, 0.043, 0.8308], ["N", 0.8933, 0.4753, 0.8219], ["O", 0.1247, 0.4211, 0.8471], ["O", 0.8895, 0.928, 0.9782], ["O", 0.5824, 0.9531, 0.9579], ["O", 0.6367, 0.5014, 0.4091], ["O", 0.5253, 0.6372, 0.0258], ["Ta", 0.0731, 0.1904, 0.5617], ["O", 0.4708, 0.0818, 0.4184], ["O", 0.5767, 0.5021, 0.869], ["O", 0.0789, 0.0128, 0.5311], ["Ta", 0.6674, 0.4495, 0.5605], ["Ta", 0.5156, 0.9735, 0.7963], ["Ge", 0.6577, 0.2584, 0.7629], ["O", 0.7376, 0.5302, 0.0367], ["O", 0.1736, 0.1817, 0.4402], ["O", 0.7805, 0.351, 0.5069], ["O", 0.1887, 0.4273, 0.3262], ["O", 0.0911, 0.7825, 0.8499], ["O", 0.3391, 0.4899, 0.9531], ["Ta", 0.5119, 0.7981, 0.9889]]}, "run_times": ["r²SCAN and HSE06 on the channel's crystal in our DFT code (4 atoms): 11 s on 16 vCPUs (Intel Xeon).", "melt, quench and vibrations of the glass with PET-MAD, 6 runs (107 atoms): 2,530 to 3,588 s each on 4 vCPUs (AMD EPYC).", "r²SCAN relaxation of the glass in our DFT code, 6 runs (107 atoms): 284 to 947 s each on 16 vCPUs (AMD EPYC, Intel Xeon).", "levels of the glass in our DFT code, once with HSE06 and twice with dielectric-dependent PBE0, 6 runs (107 atoms): 314 to 461 s each on 16 vCPUs (AMD EPYC, Intel Xeon).", "melt and quench of the insulator on the channel with PET-MAD, 10 runs (290 atoms): 833 to 2,041 s each on 16 vCPUs (AMD EPYC, Intel Xeon).", "r²SCAN relaxation of the stack in our DFT code, 10 runs (380 atoms): 496 to 804 s each on 16 vCPUs (AMD EPYC, Intel Xeon)."]}